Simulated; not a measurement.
{"formula": "Rb2SeBr6", "space_group": "Fm-3m", "property": "Bader charges", "method": {"name": "r²SCAN+rVV10, with Bader's analysis of the density", "program": "our DFT code", "known_error": "In our tests on over 100 crystals, our DFT code's and VASP's mean charges of an element differed by 0.01 e in the median, and by about 0.3 e at most, in perchlorates, where our DFT code's match a calculation with all the electrons."}, "notes": ["A Bader charge is not an oxidation state: in a salt it's usually smaller, and in an alloy it also counts how the atoms share the space.", "Our own script averages the atoms' charges, and gives any maximum of the density on a bond between two like atoms of a non-metal or metalloid to those atoms.", "The remaining notes are on the crystal's structure and ground state.", "The gap of a halide in r²SCAN+rVV10 is typically 25 to 35% too narrow, by our tests."], "values": {"mean_charges_e": {"Rb": 0.87, "Se": 0.87, "Br": -0.43}, "mean_basin_volumes_Å3": {"Rb": 28.4, "Se": 15.6, "Br": 35.7}}, "structure": {"cell": {"a": 10.466}, "sites": [["Rb", "8c", 0.25, 0.25, 0.25], ["Se", "4a", 0, 0, 0], ["Br", "24e", 0.2464, 0, 0]], "relaxed_in": "r²SCAN+rVV10", "starting_structure": "a calculated one, made by putting other elements into a structure from the Materials Project or the Crystallography Open Database and relaxing it with the learned potential PET-OMat"}, "ground_state": {"method": "r²SCAN+rVV10", "program": "our DFT code", "energy_above_hull_meV_per_atom": 0, "magnetic_order": "none"}, "notes_on_the_results": {"notes": ["The remaining notes are on the crystal's structure and ground state.", "The crystal's relaxation began in space group I4/m with 9 atoms in the primitive cell, and ended within 0.03 Å of the higher symmetry of space group Fm-3m."]}, "run_times": {"this_property": ["Our DFT code, r²SCAN+rVV10 single point with Bader charges (9 atoms, 5×5×5 k-mesh): 8 s on 4 vCPUs (AMD EPYC)."]}}